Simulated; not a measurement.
{"formula": "LaSiBO5", "space_group": "P3_1", "property": "vacancy", "of": {"defect": "Si vacancy", "charge": 0}, "method": {"name": "r²SCAN supercell, relaxed in a fixed cell", "program": "dft", "known_error": "In 25 pure metals the vacancy's energy was 0.3 eV from the measured one on average and up to 1.1 eV off, and five vacancies other than O's in compounds with a gap were 0.2 to 1.1 eV too low; no alloy or metallic compound was checked, and of magnetic compounds only two oxides, whose O vacancies were 0.3 and 0.9 eV too high."}, "notes": ["It is in a supercell of 72 atoms that repeats every 9.6 Å.", "In the compound the chemical potential of Si is at most its element's, and wherever it is lower, the vacancy costs less by as much.", "Only the neutral defect was calculated, though in a crystal with a gap a charged one may cost less.", "The remaining notes are on the crystal's structure and ground state.", "The gap in r²SCAN is typically 20 to 30% too narrow, by our tests."], "caution": "Some of these results are doubtful; see the notes after them.", "values": {"formation_energy_with_its_atom_put_in_its_element_eV": 11.78, "the_same_with_no_atom_moved_eV": 15.41, "element_as": "Si (space group Fd-3m)", "change_of_net_moment_muB": 2.0}, "structure": {"cell": {"a": 6.89, "c": 6.738}, "sites": [["La", "3a", -0.0008, 0.4093, 0], ["Si", "3a", -0.002, 0.4135, 0.5016], ["B", "3a", 0.1011, 0.1133, 0.3123], ["O", "3a", -0.0513, 0.9476, 0.4518], ["O", "3a", 0.1348, 0.6068, 0.6611], ["O", "3a", 0.1532, 0.3465, 0.361], ["O", "3a", 0.3324, 0.1414, 0.3137], ["O", "3a", 0.5458, 0.3987, 0.6716]], "relaxed_in": "r²SCAN", "starting_structure": "a measured one from the Crystallography Open Database"}, "ground_state": {"method": "r²SCAN", "program": "dft", "energy_above_hull_meV_per_atom": 0, "magnetic_order": "none"}, "notes_on_the_results": {"notes": ["Relaxing moves the nearest atoms: 4 O by between 0.34 Å inwards and 0.20 Å outwards. That counts only the distance from the site, and the whole move is up to 0.88 Å. The distances that shorten by 0.4 Å or more, to under 3.6 Å, are 1 La–O from 2.77 to 2.37 Å, 1 O–O from 2.75 to 1.21 Å, 1 O–Si from 3.99 to 3.54 Å, 1 B–O from 3.78 to 3.37 Å, 1 O–O from 3.49 to 2.99 Å, 1 B–O from 4.12 to 3.58 Å and 3 more, which may include new bonds.", "The crystal's gap in r²SCAN is 5.19 eV, and the vacancy leaves 2.0 empty states in it, about 1.4 eV above the valence band, and 6.0 empty states in it, about 4.8 eV above the valence band. Further empty levels lie down to about 0.3 eV under the conduction band, and its filled levels lie up to about 0.1 eV above the valence band.", "Many real oxides, nitrides and halides trap a hole on one or two anions beside a cation's vacancy, and a functional without exact exchange tends to spread it. So such a vacancy's empty levels may lie much deeper in the gap, and nothing here shows that it is a shallow acceptor.", "A learned potential (PET-OMat) gave DFT its first guess. It also pushed the atoms around this vacancy to look for other minima, and the lowest that it reached in that way led DFT to the form that counts. Such a search can miss a still lower one. Ten further starting structures for DFT had a new bond or two between the vacancy's anions, or one anion moved into the empty site. Those gave no clearly lower form. Also relaxed: the same site from a starting structure with an anion in the empty site, 0.80 eV higher (its largest move is O's 2.03 Å, its shortest new contact is O–O at 1.39 Å and its highest filled level lies about 0.9 eV above the valence band); the same site from a starting structure with bonded anions, 0.87 eV higher (its largest move is O's 1.38 Å, its shortest new contact is O–O at 1.38 Å and its highest filled level lies about 1.0 eV above the valence band); the same site from a starting structure with an anion in the empty site, 1.19 eV higher (its largest move is O's 1.43 Å, its shortest new contact is O–O at 1.43 Å and its highest filled level lies about 1.6 eV above the valence band); the same site from a starting structure with bonded anions, 1.24 eV higher; the same site from the undistorted crystal, 1.43 eV higher; the same site from a starting structure with bonded anions, 1.79 eV higher; the same site from a starting structure with bonded anions, 2.25 eV higher.", "The remaining notes are on the crystal's structure and ground state.", "The crystal's relaxation moved far from the starting structure."]}, "run_times": {"this_property": ["The learned potential PET-OMat, relaxations of a supercell with a vacancy (71 atoms, 1 defect position): 2.1 min on 16 vCPUs (AMD EPYC).", "r²SCAN relaxation in a fixed cell, 15 runs (9 k-points): from 25 s (72 atoms, 6 steps) to 82 s (71 atoms, 20 steps) on 16 vCPUs (AMD EPYC), summing to 13 min.", "r²SCAN single point, 27 runs (71 atoms, spin-polarised): from 22 s (9 k-points) to 67 s (3×3×3 k-mesh) on 16 vCPUs (AMD EPYC), summing to 13 min.", "r²SCAN single point (24 atoms, 81 k-points): 17 s on 4 vCPUs (AMD EPYC).", "r²SCAN single point (24 atoms, 3×3×3 k-mesh): 14 s on 4 vCPUs (Intel Xeon Platinum 8488C).", "Together these used 7.4 vCPU-hours.", "Its runs, timed or not, include those on the perfect crystal, but not any shared ones behind its element's energy."]}}